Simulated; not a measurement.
{"formula": "Cd5MnCl12", "space_group": "C2/m", "property": "magnetic ordering temperature, exchange couplings and magnons", "method": {"name": "r²SCAN+U+rVV10 (U = 1.7 eV on Mn) fit to collinear orders' energies, with a classical Monte Carlo", "program": "The DFT code and UppASD 6.0.2", "known_error": "On oxides and fluorides with a U it was mostly too low, and came within a quarter of the measured ordering temperature for 7 of 9 in our first test but only 1 of 11 in a second, where it gave 0.1 to 2 times the measured one, and it was far too high for a ferromagnetic iodide."}, "notes": ["These values belong to the calculated collinear order, which may well not be the real one, and another order would have others.", "The couplings are from the energies of collinear orders, with the relaxed crystal held. 10 runs were made, in cells of up to 36 atoms. The k-meshes have 12 points.", "The model leaves out anisotropy, which can hold a collinear order against a small gain.", "The Curie–Weiss temperature is much rougher than an ordering temperature, and can have the wrong sign where couplings compete.", "A coupling's neighbours are the number of such pairs that an atom of its first site has, on average.", "With the same couplings, quantum spins S would have mean-field and Curie–Weiss temperatures (S + 1)/S times as large as these classical ones.", "With a U the couplings and magnons may still be too strong. Classical spins order too low, which can hide that in the temperature.", "The remaining notes are on the crystal's structure and ground state.", "In our tests on five chlorides and bromides, the gap in r²SCAN with a U was up to 1.5 eV too narrow.", "r²SCAN+U+rVV10 can choose the wrong magnetic order, or give one to a crystal that really has none."], "caution": "Some of these results are doubtful; see the notes after them.", "structure": {"cell": {"a": 6.596, "b": 11.425, "c": 11.841, "beta": 79.29}, "sites": [["Cd", "2a", 0, 0, 0], ["Cd", "4g", 0, 0.3333, 0], ["Cd", "4h", 0, 0.1667, 0.5], ["Mn", "2d", 0, 0.5, 0.5], ["Cl", "4i", 0.1359, 0, 0.6212], ["Cl", "4i", 0.2916, 0, 0.1245], ["Cl", "8j", 0.1215, 0.3381, 0.6212], ["Cl", "8j", 0.208, 0.1668, 0.8754]], "relaxed_in": "r²SCAN+U+rVV10 (U = 1.7 eV on Mn)", "starting_structure": "a calculated one from the Alexandria database"}, "values": {"curie_temperature_K": null, "mean_field_temperature_K": null, "curie_weiss_temperature_K": -1.3, "model_keeps_the_order": false, "magnon_bandwidth_meV": null, "mean_spins_with_what_they_induce_μB": {"Mn": 5.0}, "chief_couplings": [{"pair": "Mn–Mn", "distance_Å": 6.6, "neighbours": 6, "J_meV": -0.05}, {"pair": "Mn–Mn", "distance_Å": 11.84, "neighbours": 2, "J_meV": 0.0}]}, "ground_state": {"method": "r²SCAN+U+rVV10", "program": "dft", "energy_above_hull_meV_per_atom": 2, "magnetic_order": "ferromagnetic", "kind_of_order_is_decided_in_this_method": false}, "notes_on_the_results": {"notes": ["They are fitted to E = −Σ J e·e over pairs of unit vectors, so a positive J favours parallel spins. There are 3 couplings, out to 11.8 Å, which take in those of longer bonds. The fit misses the energies by 0.00 meV per spin, where those energies span 0.22 meV per spin. One of the orders lies 0.22 meV per spin below the calculated order.", "All of one atom's couplings add up to: Mn −0.33 meV.", "Cooled in UppASD, the model ends in a spiral or canted state, 0.25 meV per spin below this order. In that state the Mn–Mn pairs at 6.60 Å that are parallel in this order have a mean cosine of −0.50, and the Mn–Mn pairs at 11.84 Å that are parallel in this order have a mean cosine of −1.00.", "In a classical Monte Carlo (UppASD) the cooled state orders at 0.21 K, against 0.63 K in mean field. Since that state isn't the collinear order that was calculated, neither of its temperatures is given as a value. In one direction its order has next to no stiffness, since its layers or chains are hardly coupled or since couplings cancel, and a lone layer or chain of such spins never quite orders. So the Monte Carlo's figure is only an estimate: the temperature at which the order spreads across the finite sample that was simulated, or across one of its layers. Whether and where the real crystal orders would depend on its anisotropy and on quantum fluctuations, which are left out.", "The remaining notes are on the crystal's structure and ground state.", "The magnetic order is undecided, since the lowest states are too close to rank with confidence."]}, "run_times": {"this_property": ["r²SCAN+U+rVV10 single point, 10 runs (36 atoms, 12 k-points, spin-polarised): 9 to 29 s each on 16 vCPUs, summing to 3.5 min.", "UppASD, classical Heisenberg Monte Carlo temperature scan with the model's ground state (1 spin and 4 couplings per cell, supercells of some thousands of spins): 46 s on 16 vCPUs (AMD EPYC).", "Together these used 67 vCPU-minutes."]}}